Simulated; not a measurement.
{"formula": "Li8CeO6", "space_group": "R-3", "property": "band gap under pressure", "method": {"name": "r²SCAN, from cells of slightly less and more volume with the shape and atoms relaxed, at 0 K", "program": "dft", "known_error": "In our tests of r²SCAN on nine mostly stiff crystals without moments, the gap's dE/d ln V was on average 1.0 eV from the measured one and its dE/dP 7 meV per GPa, though a soft crystal's error per GPa can be many times that."}, "notes": ["The remaining notes are on the crystal's structure and ground state.", "The gap in r²SCAN is typically 20 to 30% too narrow, by our tests."], "structure": {"cell": {"a": 5.584, "c": 16.079}, "sites": [["Li", "6c", 0, 0, 0.3573], ["Li", "18f", 0.0195, 0.3109, 0.2093], ["Ce", "3a", 0, 0, 0], ["O", "18f", 0.0059, 0.3562, 0.7526]], "relaxed_in": "r²SCAN", "starting_structure": "a calculated one from the Materials Project"}, "values": {"gap_slope_with_pressure_meV_per_GPa": 26.0, "gap_slope_with_log_volume_eV": -2.21, "least_direct_gap_slope_with_log_volume_eV": -2.21, "hydrostatic_bulk_modulus_GPa": 84.7}, "ground_state": {"method": "r²SCAN", "program": "dft", "energy_above_hull_meV_per_atom": 16, "band_gap_eV": 2.84, "magnetic_order": "none"}, "notes_on_the_results": {"notes": ["With 2% less and more volume (steps of 0.02 in ln V), and the shape and atoms relaxed, the pressure changes by +1.76 and −1.63 GPa, which is a bulk modulus of 84.7 GPa. Each 1% of volume changes a by 0.34% and c by 0.33%.", "The r²SCAN gap changes by +44 meV when squeezed and by −45 meV when stretched, so dE/d ln V is −2.21 eV and dE/dP is 26.0 meV per GPa.", "The gap stays direct, so the least direct gap has nearly the same slope."]}, "run_times": {"this_property": ["r²SCAN relaxation in a fixed cell, 5 runs (15 atoms, 320 k-points): from 10 s (2 steps) to 34 s (6 steps) on 16 vCPUs (AMD EPYC), summing to 1.8 min.", "r²SCAN single point with band energies, 3 runs (15 atoms, 4×4×4 k-mesh): from 8 s (bands at 55 k-points) to 8 s (bands at 46 k-points) on 4 vCPUs (AMD EPYC), summing to 24 s.", "Together these used 30 vCPU-minutes."]}}